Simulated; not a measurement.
{"formula": "LiV3O8", "space_group": "P2_1/m", "property": "the electronic and static permittivities, Born charges and optical vibrations at Γ", "method": {"name": "the dielectric response, starting from the crystal as relaxed in PBE", "program": "our DFT code", "run_in": "PBE", "as_run": ["Our DFT code calculated the response to a field and the vibrations at Γ by perturbation theory in PBE, for the relaxed crystal."], "by_quantity": ["birefringence: PBE, of the electrons alone, at long wavelengths; in size", "refractive index: PBE, of the electrons alone, at long wavelengths"], "in_general": "Perturbation theory gives the electronic permittivity and, except in most magnets, the Born charges. Where it can't take the ground state's functional, another stands in. Harmonic vibrations give the ions' part. Against measurements, r²SCAN's electronic permittivity was typically 5% off (HSE06's 2%), at worst 31% high or 66% low, and the top frequency 3%. Across 120 crystals, r²SCAN's static permittivity was typically 4% off below 20, and 21% above. Our DFT code gives the electrons' response and force constants. A repeat uses VASP. Our own scripts take slopes where runs give only forces or Berry phases, impose symmetry and sum rules, find the modes, and apply Gonze and Lee's formulas."}, "notes": ["Our DFT code calculated the response to a field and the vibrations at Γ by perturbation theory in PBE, for the relaxed crystal."], "caution": "Some of these results are doubtful; see the notes after them.", "structure": {"cell": {"a": 6.888, "b": 3.575, "c": 11.893, "beta": 104.75}, "sites": [["Li", "2e", 0.1793, 0.25, 0.1825], ["V", "2e", 0.693, 0.25, 0.0376], ["V", "2e", 0.7287, 0.25, 0.3089], ["V", "2e", 0.8756, 0.25, 0.582], ["O", "2e", 0.0495, 0.25, 0.4277], ["O", "2e", 0.1843, 0.25, 0.6751], ["O", "2e", 0.3953, 0.25, 0.9603], ["O", "2e", 0.5037, 0.25, 0.2273], ["O", "2e", 0.6776, 0.25, 0.4544], ["O", "2e", 0.7755, 0.25, 0.6908], ["O", "2e", 0.8186, 0.25, 0.9391], ["O", "2e", 0.8642, 0.25, 0.1724]], "relaxed_in": "PBE", "starting_structure": "a calculated one from the Materials Project"}, "values": {"electronic_permittivity": 5.4, "static_permittivity": null, "refractive_index": 2.324, "birefringence": 0.7, "lowest_optical_vibration_at_Γ_in_cm⁻¹": -73, "highest_vibration_at_Γ_without_the_longitudinal_shift_in_cm⁻¹": 1024, "highest_vibration_at_Γ_with_the_longitudinal_shift_in_cm⁻¹": 1028}, "notes_on_the_results": {"notes": ["Electronic permittivity ε∞, with the ions held: 6.85 along b, and from 3.68 to 5.67 in the plane of a and c, with a mean of 5.40. Well below the gap and above the vibrations, the mean gives a refractive index of 2.324, and the birefringence is 0.700.", "Born charges in e, as means over directions, with their range over an element's sites: Li +1.52, V +4.65 to +5.59, O −2.88 to −1.33.", "The static permittivity is too unsure to count as a result. A vibration at Γ is imaginary, at 73i cm⁻¹, so in PBE the crystal would distort, unless zero-point motion or heat holds it. The ions' response holds only at a minimum. Moving the atoms along the vibration at 73i cm⁻¹ would lower the space group to P-1. From the electrons and the real vibrations alone, the static permittivity would be 102 along b, and from 8.39 to 34.1 in the plane of a and c, with a mean of 48.2.", "Optical vibrations at Γ, without the longitudinal shift, run from 73i to 1024 cm⁻¹, and number 69. Other imaginary ones lie at 71i cm⁻¹. The lowest one's kinetic energy is 95% Li, and the highest one's 74% O and 26% V. With the field that a long polar wave brings, the highest frequency in any direction is 1028 cm⁻¹."], "on_the_method": {"caveats": ["The static permittivity is too unsure to count as a result. A vibration at Γ is imaginary, at 73i cm⁻¹, so in PBE the crystal would distort, unless zero-point motion or heat holds it.", "Other imaginary ones lie at 71i cm⁻¹."]}}, "run_times": {"this_calculation": ["Our DFT code, PBE DFPT Γ-point phonons, permittivity and Born charges with their ground state (24 atoms, 60 k-points, 240-point k-mesh for the field's response in a reduced basis): 12 min on 16 vCPUs (Intel Xeon)."]}}